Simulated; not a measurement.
{"material": "amorphous Si₈₄B₁₆ oxynitride with 21% N", "family": "silicate glasses and oxynitrides", "design": {"base": "Si", "second": "B", "second_percent": 16, "third": null, "third_percent": 0, "fourth": null, "fourth_percent": 0, "nitrogen": 21}, "nominal_atomic_percent": {"B": 5.84, "N": 13.33, "O": 50.14, "Si": 30.68}, "method": "One cell of this glass, which learned potentials quenched from the melt and DFT then relaxed. One cell's values scatter about the glass's. Springs kept the hot anions from pairing. So fast a quench leaves more disorder than a real glass has, and the composition may really crystallise or unmix. VASP then calculated the cells in r²SCAN+rVV10 at one k-point, without spin. A cell counts as relaxed if no force is over 0.15 eV/Å. A learned potential proposes how the ions follow a strain or a field, and directions in which it slides are pinned. That can leave one cell's modulus a fifth too high. The moduli are Voigt's averages, an upper bound. Neighbours are counted within 1.32 times the cation's usual distance to its three nearest anions, and their means are over the cations. The mean bond length averages each kind of bond's median. The formation energy is from the elements' crystals and molecules, whose runs had their own cutoff and k-meshes, with no correction. The electrons' responses are plain r²SCAN's. The spectrum is of independent electrons on a finer mesh, with the empty bands raised by HSE06's shift. Tauc's line is fitted where α is 30,000 to 200,000 per cm, and no gap is given where it ends well below the cells' lowest transitions. The index is at 633 nm, from ε∞ in a finite field, with that spectrum's dispersion.", "check_against_measurements": {"summary": "Against measurements on dense films and bulk glasses of oxides and oxynitrides, this method's mean error, and its root-mean-square error in a change, were: density 1% low and 5% (45 cases); Young's modulus 18% low and 21% (29 cases); index 1% high and 3% (34 cases); dielectric constant κ 3% low and 37% (76 cases); Tauc gap 13% low and 23% (31 cases, and 1 with no value). Over amorphous materials of all sorts, they were 1% high and 2% for 50 bond lengths, and 1% high and 13% for 53 coordination numbers. No formation energy or thermal conductivity was compared.", "properties": {"density": {"bar": "met", "least_change_taken_as_resolved": "12%"}, "Young's modulus": {"bar": "missed, with an error in a change of 21% (23% among films), against a bar of 11% and 64% for predicting no change", "least_change_taken_as_resolved": "26%"}, "refractive index": {"bar": "missed, with an error in a change of 4.1% among films, against a bar of 3.5% and 19% for predicting no change", "least_change_taken_as_resolved": "7%"}, "dielectric constant κ": {"bar": "missed, with an error in a change of 37% (45% among films), against a bar of 15% and 90% for predicting no change", "least_change_taken_as_resolved": "45%"}, "Tauc gap": {"bar": "missed, with an error in a change of 23%, against a bar of 9% and 39% for predicting no change", "least_change_taken_as_resolved": "26%"}, "mean bond length": {"bar": "missed, with an error in a change of 2.7% among films, against a bar of 2% and 22% for predicting no change", "least_change_taken_as_resolved": "4%"}, "mean coordination number": {"bar": "missed, with an error in a change of 13% (15% among films), against a bar of 10% and 69% for predicting no change", "least_change_taken_as_resolved": "17%"}}}, "caution": "Some of these results are doubtful; see the notes after them.", "atoms_in_the_cell": {"B": 6, "N": 14, "O": 52, "Si": 32}, "density_g_per_cm3": 2.42, "youngs_modulus_gpa": 96.943, "mean_coordination": 3.816, "mean_bond_length_angstrom": 1.626, "formation_energy_ev_per_atom": -2.423, "static_dielectric_constant": 4.601, "refractive_index": 1.588, "tauc_gap_ev": 6.236, "bulk_modulus_gpa": 55.202, "shear_modulus_gpa": 40.148, "electronic_dielectric_constant": 2.485, "hse06_gap_between_levels_at_gamma_ev": 5.756, "failures": [], "structure_from_the_learned_potential": {"cubic_cell_side_angstrom": 11.119, "positions_angstrom": {"B": [[3.054, 7.494, 5.476], [7.331, 5.761, 0.676], [4.253, 2.815, 0.14], [9.193, 7.812, 7.449], [9.081, 1.215, 4.546], [6.928, 8.206, 3.3]], "N": [[2.577, 4.225, 7.972], [3.484, 8.171, 8.409], [9.913, 6.552, 7.372], [3.995, 3.689, 10.378], [7.75, 7.055, 0.175], [3.5, 6.411, 6.335], [10.965, 4.4, 8.021], [5.244, 4.511, 3.9], [7.653, 9.032, 2.317], [10.151, 10.092, 1.336], [8.616, 0.519, 3.291], [8.556, 5.044, 0.852], [4.755, 1.751, 0.875], [9.53, 2.78, 10.83]], "O": [[4.399, 10.592, 2.494], [8.305, 8.097, 6.474], [9.288, 8.766, 8.495], [8.763, 0.379, 9.324], [6.783, 8.539, 4.62], [5.724, 7.842, 7.038], [2.657, 7.135, 4.235], [6.248, 1.27, 7.316], [7.574, 4.901, 3.598], [0.138, 11.11, 9.881], [3.045, 3.863, 5.271], [0.754, 4.054, 3.62], [10.225, 1.972, 4.536], [7.87, 9.521, 10.613], [2.867, 6.113, 10.123], [5.506, 0.308, 9.707], [8.431, 2.576, 8.066], [6.935, 0.327, 1.019], [1.579, 6.214, 2.081], [7.046, 2.215, 10.281], [3.561, 8.097, 2.001], [10.258, 6.159, 10.201], [10.242, 7.318, 1.441], [1.05, 1.726, 7.869], [6.269, 7.053, 2.933], [7.518, 2.656, 1.742], [4.81, 5.686, 8.535], [0.228, 1.511, 0.977], [3.7, 2.018, 3.494], [1.846, 8.7, 10.383], [9.72, 3.431, 2.535], [6.788, 5.976, 5.776], [1.675, 10.254, 7.62], [3.979, 9.999, 0.08], [6.988, 3.369, 5.923], [5.688, 8.585, 0.805], [6.137, 5.267, 1.173], [1.598, 10.592, 0.878], [2.605, 0.232, 9.643], [1.151, 8.649, 2.633], [6.045, 1.261, 3.308], [9.923, 9.067, 3.56], [3.054, 8.819, 5.858], [0.633, 4.098, 1.001], [1.026, 6.954, 8.625], [6.972, 10.011, 8.137], [1.102, 2.998, 9.97], [3.018, 4.187, 2.484], [1.047, 5.455, 5.951], [8.328, 1.17, 5.684], [4.383, 10.546, 7.438], [9.876, 4.444, 5.247]], "Si": [[2.311, 7.479, 9.437], [8.809, 3.443, 1.2], [10.754, 8.672, 2.185], [3.131, 9.503, 7.353], [6.062, 1.12, 10.974], [4.618, 1.094, 2.543], [5.744, 11.078, 8.133], [0.115, 11.096, 0.463], [2.493, 10.158, 10.745], [10.405, 3.5, 3.984], [0.111, 2.858, 0.094], [3.761, 3.642, 3.832], [10.641, 5.198, 6.481], [4.476, 6.99, 7.616], [6.676, 4.592, 4.948], [8.275, 9.932, 9.11], [1.144, 3.316, 8.386], [6.213, 5.435, 2.786], [1.284, 0.326, 8.696], [1.476, 4.621, 2.274], [7.529, 2.095, 6.777], [4.432, 9.324, 1.449], [6.89, 7.588, 5.946], [10.837, 6.018, 8.723], [8.519, 1.986, 9.608], [9.371, 6.466, 0.376], [7.266, 8.596, 0.665], [2.267, 7.512, 2.734], [7.338, 1.187, 2.376], [2.561, 4.971, 6.374], [3.582, 4.864, 9.293], [8.977, 10.088, 2.688]]}}, "structure_relaxed_by_dft": {"cubic_cell_side_angstrom": 11.097, "positions_angstrom": {"B": [[3.064, 7.47, 5.469], [7.315, 5.753, 0.657], [4.225, 2.803, 0.165], [9.186, 7.807, 7.415], [9.077, 1.211, 4.544], [6.896, 8.196, 3.284]], "N": [[2.576, 4.216, 7.961], [3.479, 8.161, 8.413], [9.902, 6.546, 7.349], [3.982, 3.674, 10.369], [7.742, 7.05, 0.166], [3.507, 6.395, 6.335], [10.941, 4.393, 8.006], [5.236, 4.49, 3.875], [7.627, 9.017, 2.31], [10.135, 10.059, 1.352], [8.602, 0.519, 3.293], [8.536, 5.032, 0.838], [4.743, 1.733, 0.886], [9.506, 2.773, 10.811]], "O": [[4.394, 10.55, 2.492], [8.293, 8.077, 6.441], [9.288, 8.768, 8.456], [8.751, 0.397, 9.282], [6.733, 8.528, 4.604], [5.716, 7.831, 7.039], [2.684, 7.105, 4.222], [6.231, 1.278, 7.3], [7.564, 4.913, 3.572], [0.134, 11.085, 9.875], [3.038, 3.853, 5.255], [0.771, 4.029, 3.606], [10.228, 1.961, 4.533], [7.878, 9.516, 10.584], [2.847, 6.098, 10.122], [5.497, 0.302, 9.686], [8.407, 2.599, 8.047], [6.928, 0.323, 1.019], [1.574, 6.198, 2.079], [7.021, 2.219, 10.264], [3.552, 8.061, 1.969], [10.255, 6.16, 10.182], [10.222, 7.286, 1.46], [1.032, 1.721, 7.843], [6.241, 7.043, 2.908], [7.491, 2.661, 1.758], [4.807, 5.678, 8.546], [0.219, 1.509, 0.99], [3.672, 1.998, 3.496], [1.821, 8.69, 10.376], [9.696, 3.424, 2.538], [6.772, 5.968, 5.764], [1.663, 10.222, 7.614], [3.969, 9.979, 0.068], [6.984, 3.365, 5.891], [5.682, 8.567, 0.782], [6.117, 5.253, 1.147], [1.606, 10.586, 0.894], [2.591, 0.253, 9.625], [1.151, 8.627, 2.655], [6.025, 1.248, 3.315], [9.89, 9.035, 3.576], [3.05, 8.795, 5.852], [0.623, 4.099, 0.99], [1.029, 6.953, 8.596], [6.961, 9.993, 8.11], [1.102, 2.976, 9.951], [3.025, 4.161, 2.453], [1.051, 5.437, 5.934], [8.329, 1.168, 5.686], [4.368, 10.532, 7.416], [9.858, 4.442, 5.224]], "Si": [[2.301, 7.469, 9.433], [8.786, 3.438, 1.202], [10.732, 8.643, 2.203], [3.121, 9.481, 7.343], [6.046, 1.114, 10.957], [4.599, 1.077, 2.548], [5.729, 11.058, 8.111], [0.113, 11.069, 0.484], [2.481, 10.149, 10.724], [10.397, 3.486, 3.976], [0.105, 2.848, 0.093], [3.754, 3.623, 3.818], [10.619, 5.19, 6.466], [4.472, 6.98, 7.625], [6.665, 4.592, 4.923], [8.271, 9.925, 9.076], [1.142, 3.306, 8.368], [6.192, 5.426, 2.759], [1.267, 0.326, 8.677], [1.482, 4.605, 2.258], [7.515, 2.098, 6.76], [4.421, 9.294, 1.432], [6.867, 7.584, 5.931], [10.822, 6.011, 8.701], [8.495, 2.0, 9.585], [9.354, 6.451, 0.375], [7.26, 8.591, 0.65], [2.271, 7.49, 2.732], [7.321, 1.184, 2.382], [2.566, 4.96, 6.364], [3.573, 4.852, 9.292], [8.953, 10.062, 2.695]]}}, "notes_on_the_results": {"known_limit": "Over the 6 cells of amorphous Si₈₄B₁₆ oxynitride with 21% N, 8 of the 36 B atoms have only two neighbours. The learned potential's fast quench often leaves such atoms, so boron's coordination here, and the properties that depend on it, needn't be a real glass's."}, "run_times": ["melt and quench on the learned potential PET-MAD-S 1.6 (with VASP's single points, to correct its pressure), 6 runs (96 to 104 atoms): 6,336 to 7,091 s each on 4 vCPUs (AMD EPYC).", "r²SCAN+rVV10 relaxation in VASP, 6 runs (96 to 104 atoms): 211 to 835 s each on 16 vCPUs (AMD EPYC, Intel Xeon).", "r²SCAN response to a field in VASP, 4 runs (104 atoms): 699 to 1,884 s each on 16 vCPUs (AMD EPYC, Intel Xeon).", "r²SCAN+rVV10 force constants in VASP, 4 runs (104 atoms): 405 to 801 s each on 16 vCPUs (AMD EPYC, Intel Xeon).", "r²SCAN+rVV10 elastic constants in VASP, 6 runs (96 to 104 atoms): 689 to 1,688 s each on 16 vCPUs (AMD EPYC, Intel Xeon).", "HSE06 levels in VASP, 4 runs (104 atoms): 131 to 311 s each on 16 vCPUs (AMD EPYC).", "r²SCAN optical spectrum in VASP, 4 runs (104 atoms): 382 to 1,091 s each on 16 vCPUs (AMD EPYC, Intel Xeon)."]}